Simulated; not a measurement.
{"formula": "YZrSe3", "space_group": "C2", "property": "electric field gradients and quadrupole couplings", "method": {"name": "r²SCAN+rVV10", "program": "dft", "known_error": "In our tests on 74 crystals, 83 quadrupole couplings of various elements lay typically 10% from the measured ones, and within 25% four times in five, though small ones can be far off."}, "notes": ["The gradients are for atoms at rest. Vzz is the tensor's principal value of largest size. A coupling is the size of eQVzz/h, for the isotope's tabulated quadrupole moment Q (Stone, IAEA, INDC(NDS)-0833, 2021). A site's number counts its element's sites in the structure's order."], "caution": "Some of these results are doubtful; see the notes after them.", "structure": {"cell": {"a": 6.663, "b": 11.651, "c": 6.941, "beta": 108.47}, "sites": [["Y", "2a", 0, 0, 0], ["Y", "2b", 0, 0.1635, 0.5], ["Zr", "2a", 0, 0.3339, 0], ["Zr", "2a", 0, 0.6667, 0], ["Se", "4c", 0.2331, 0.498, 0.2485], ["Se", "4c", 0.2426, 0.6732, 0.7534], ["Se", "4c", 0.2494, 0.8308, 0.2464]], "relaxed_in": "r²SCAN+rVV10", "starting_structure": "a calculated one from the Open Quantum Materials Database"}, "values": {"sites": {"Y1": {"Vzz_1e21_V_per_m2": -1.17, "asymmetry": 0.49}, "Y2": {"Vzz_1e21_V_per_m2": 0.83, "asymmetry": 0.25}, "Zr1": {"Vzz_1e21_V_per_m2": -2.34, "asymmetry": 0.8, "Vzz_axis": "along c", "isotope": "91Zr", "quadrupole_coupling_size_MHz": 9.97, "highest_NQR_line_MHz": 2.73}, "Zr2": {"Vzz_1e21_V_per_m2": 3.08, "asymmetry": 0.48, "Vzz_axis": "at 27° to its shortest bond (to Se)", "isotope": "91Zr", "quadrupole_coupling_size_MHz": 13.1, "highest_NQR_line_MHz": 3.77}, "Se1": {"Vzz_1e21_V_per_m2": -2.87, "asymmetry": 0.22}, "Se2": {"Vzz_1e21_V_per_m2": -3.02, "asymmetry": 0.22}, "Se3": {"Vzz_1e21_V_per_m2": -2.35, "asymmetry": 0.17}}}, "ground_state": {"method": "r²SCAN+rVV10", "program": "dft", "energy_above_hull_meV_per_atom": 42, "magnetic_order": "none"}, "notes_on_the_results": {"notes": ["At Y1, Y2, Se1, Se2 and Se3, a coarser mesh of k-points may change the gradient by up to a quarter, or by 0.04 × 10²¹ V/m² where it is small."]}, "run_times": {"this_property": ["r²SCAN+rVV10 single point with electric field gradients, 2 runs (10 atoms): 33 s (768 k-points) and 69 s (1,617 k-points) on 16 vCPUs (AMD EPYC)."]}}